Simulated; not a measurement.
{"series": "Ions by the loss of H from MH(NEt2), in the gas", "what_changes": "the central atom, M", "about": "These values are gathered from the members' own records, and the series may have further members that aren't given here. A pair of members is compared in the methods that have both. The methods disagree on it if two put it in opposite orders, each by more than any stated margin, and it's otherwise too close to tell if one is within that margin. Signs are counted likewise. A percentage is null where the mean size is within the margin. Agreement between methods doesn't show that they're right.", "quantities": [{"quantity": "the threshold at 0 K of dissociative attachment, with the electron on what is lost, in eV", "methods_and_checks": ["A threshold is the least energy that an electron has to bring for the parts at rest, with no barrier or resonance calculated, and a negative one means that the step gives out energy. Single points in PySCF, in a triple-zeta basis with diffuse functions (quadruple zeta for CCSD(T)), on ωB97X-D3(BJ) structures, with a shared spin–orbit shift and, unless the value is vertical, zero-point energy. A member may never have been made. Each ion has the lowest form that any start reached. Other isomers weren't searched for, and may lie lower. Thresholds of attachment aren't checked against measurements."], "members": [{"member": "e⁻ + MgH(NEt2) → Mg(NEt2) + H⁻", "ωB97M-V": 2.39, "PBE0-D3(BJ)": 2.25, "r²SCAN-D4": 2.2, "B2GP-PLYP-D3(BJ)": 2.41, "CCSD(T)": 2.31}, {"member": "e⁻ + ZnH(NEt2) → Zn(NEt2) + H⁻", "ωB97M-V": 2.79, "PBE0-D3(BJ)": 2.8, "r²SCAN-D4": 2.76, "B2GP-PLYP-D3(BJ)": 2.92, "CCSD(T)": 2.81}, {"member": "e⁻ + BH(NEt2) → B(NEt2) + H⁻", "ωB97M-V": 2.08, "PBE0-D3(BJ)": 2.53, "r²SCAN-D4": 2.56, "B2GP-PLYP-D3(BJ)": 2.49, "CCSD(T)": 2.17}, {"member": "e⁻ + AlH(NEt2) → Al(NEt2) + H⁻", "ωB97M-V": 0.86, "PBE0-D3(BJ)": 1.21, "r²SCAN-D4": 1.32, "B2GP-PLYP-D3(BJ)": 1.24, "CCSD(T)": 1.05}, {"member": "e⁻ + InH(NEt2) → In(NEt2) + H⁻", "ωB97M-V": 0.3, "PBE0-D3(BJ)": 0.43, "r²SCAN-D4": 0.45, "B2GP-PLYP-D3(BJ)": 0.37, "CCSD(T)": 0.27}, {"member": "e⁻ + SiH(NEt2) → Si(NEt2) + H⁻", "ωB97M-V": 2.51, "PBE0-D3(BJ)": 2.47, "r²SCAN-D4": 2.39, "B2GP-PLYP-D3(BJ)": 2.62, "CCSD(T)": 2.51}, {"member": "e⁻ + SH(NEt2) → S(NEt2) + H⁻", "ωB97M-V": 2.13, "PBE0-D3(BJ)": 2.18, "r²SCAN-D4": 2.07, "B2GP-PLYP-D3(BJ)": 2.26, "CCSD(T)": 2.2}, {"member": "e⁻ + SeH(NEt2) → Se(NEt2) + H⁻", "ωB97M-V": 1.93, "PBE0-D3(BJ)": 2.01, "r²SCAN-D4": 1.91, "B2GP-PLYP-D3(BJ)": 2.07, "CCSD(T)": 2.01}, {"member": "e⁻ + TeH(NEt2) → Te(NEt2) + H⁻", "ωB97M-V": 1.73, "PBE0-D3(BJ)": 1.81, "r²SCAN-D4": 1.7, "B2GP-PLYP-D3(BJ)": 1.86, "CCSD(T)": 1.78}], "agreement": {"margin": 0.05, "all methods": {"on_each_member's_sign": {"agree": 9, "disagree": 0}, "on_each_pair's_order": {"agree": 33, "disagree": 2, "too_close_to_tell": 1}}, "PBE0-D3(BJ) against ωB97M-V": {"on_each_member's_sign": {"agree": 9, "disagree": 0}, "on_each_pair's_order": {"agree": 33, "disagree": 2, "too_close_to_tell": 1}, "mean_difference": 0.108, "mean_absolute_difference_as_percent_of_the_mean_size": 8.0, "mean_absolute_difference_in_changes_between_members_as_percent_of_their_mean_size": 23.1}, "r²SCAN-D4 against ωB97M-V": {"on_each_member's_sign": {"agree": 9, "disagree": 0}, "on_each_pair's_order": {"agree": 33, "disagree": 2, "too_close_to_tell": 1}, "mean_difference": 0.0711, "mean_absolute_difference_as_percent_of_the_mean_size": 9.2, "mean_absolute_difference_in_changes_between_members_as_percent_of_their_mean_size": 29.5}, "B2GP-PLYP-D3(BJ) against ωB97M-V": {"on_each_member's_sign": {"agree": 9, "disagree": 0}, "on_each_pair's_order": {"agree": 34, "disagree": 1, "too_close_to_tell": 1}, "mean_difference": 0.169, "mean_absolute_difference_as_percent_of_the_mean_size": 9.1, "mean_absolute_difference_in_changes_between_members_as_percent_of_their_mean_size": 15.5}, "CCSD(T) against ωB97M-V": {"on_each_member's_sign": {"agree": 9, "disagree": 0}, "on_each_pair's_order": {"agree": 35, "disagree": 0, "too_close_to_tell": 1}, "mean_difference": 0.0433, "mean_absolute_difference_as_percent_of_the_mean_size": 3.6, "mean_absolute_difference_in_changes_between_members_as_percent_of_their_mean_size": 10.0}}}, {"quantity": "the threshold at 0 K of dissociative ionisation, in eV", "methods_and_checks": ["A threshold is the least energy that an electron has to bring for the parts at rest, with no barrier or resonance calculated, and a negative one means that the step gives out energy. Single points in PySCF, in a triple-zeta basis with diffuse functions (quadruple zeta for CCSD(T)), on ωB97X-D3(BJ) structures, with a shared spin–orbit shift and, unless the value is vertical, zero-point energy. A member may never have been made. Each ion has the lowest form that any start reached. Other isomers weren't searched for, and may lie lower. The check that follows covers only the members that are marked as within it. On 16 measured thresholds of dissociative ionisation (of halomethanes, three hydrides and three carbonyls), ωB97M-V is off by a mean of 0.25 eV (2.1%), which passes the limit of 3% that was set beforehand, as do its trends."], "members": [{"member": "e⁻ + MgH(NEt2) → Mg(NEt2)⁺ (rearranged) + H + 2 e⁻", "note": "Mg(NEt2)⁺ has 1 new Mg–C contact at a bonding distance (2.39 Å). So this value isn't comparable with an intact ion's.", "ωB97M-V": 9.6, "PBE0-D3(BJ)": 9.46, "r²SCAN-D4": 9.49, "B2GP-PLYP-D3(BJ)": 9.49, "CCSD(T)": 9.57}, {"member": "e⁻ + ZnH(NEt2) → Zn(NEt2)⁺ + H + 2 e⁻", "note": "In ωB97M-V the form found of Zn(NEt2)⁺ lies 1.62 eV above Zn and NEt2⁺ (rearranged), so it's at best metastable, and a loose complex of those would be lower.", "ωB97M-V": 10.65, "PBE0-D3(BJ)": 10.34, "r²SCAN-D4": 10.42, "B2GP-PLYP-D3(BJ)": 10.53, "CCSD(T)": 10.77}, {"member": "e⁻ + BH(NEt2) → B(NEt2)⁺ + H + 2 e⁻", "ωB97M-V": 10.87, "PBE0-D3(BJ)": 10.75, "r²SCAN-D4": 10.78, "B2GP-PLYP-D3(BJ)": 10.87, "CCSD(T)": 10.95}, {"member": "e⁻ + AlH(NEt2) → Al(NEt2)⁺ + H + 2 e⁻", "ωB97M-V": 9.29, "PBE0-D3(BJ)": 9.27, "r²SCAN-D4": 9.34, "B2GP-PLYP-D3(BJ)": 9.31, "CCSD(T)": 9.46}, {"member": "e⁻ + InH(NEt2) → In(NEt2)⁺ + H + 2 e⁻", "ωB97M-V": 7.81, "PBE0-D3(BJ)": 7.64, "r²SCAN-D4": 7.79, "B2GP-PLYP-D3(BJ)": 7.64, "CCSD(T)": 7.85}, {"member": "e⁻ + SiH(NEt2) → Si(NEt2)⁺ + H + 2 e⁻", "ωB97M-V": 9.16, "PBE0-D3(BJ)": 9.18, "r²SCAN-D4": 9.26, "B2GP-PLYP-D3(BJ)": 9.18, "CCSD(T)": 9.34}, {"member": "e⁻ + SH(NEt2) → S(NEt2)⁺ + H + 2 e⁻", "ωB97M-V": 10.33, "PBE0-D3(BJ)": 10.28, "r²SCAN-D4": 10.22, "B2GP-PLYP-D3(BJ)": 10.2, "CCSD(T)": 10.3}, {"member": "e⁻ + SeH(NEt2) → Se(NEt2)⁺ + H + 2 e⁻", "ωB97M-V": 10.22, "PBE0-D3(BJ)": 10.12, "r²SCAN-D4": 10.07, "B2GP-PLYP-D3(BJ)": 10.01, "CCSD(T)": 10.12}, {"member": "e⁻ + TeH(NEt2) → Te(NEt2)⁺ + H + 2 e⁻", "note": "The triplet of Te(NEt2)⁺ lies too close to its singlet to be sure of its spin. In ωB97M-V, Te(NEt2)⁺ is a mixture of spins (⟨S²⟩ is 0.25, against 0.00 for a pure singlet), and no energy is corrected for that.", "ωB97M-V": 9.82, "PBE0-D3(BJ)": 9.66, "r²SCAN-D4": 9.6, "B2GP-PLYP-D3(BJ)": 9.61, "CCSD(T)": 9.71}], "agreement": {"margin": 0.05, "all methods": {"on_each_member's_sign": {"agree": 9, "disagree": 0}, "on_each_pair's_order": {"agree": 36, "disagree": 0}}, "PBE0-D3(BJ) against ωB97M-V": {"on_each_member's_sign": {"agree": 9, "disagree": 0}, "on_each_pair's_order": {"agree": 36, "disagree": 0}, "mean_difference": -0.117, "mean_absolute_difference_as_percent_of_the_mean_size": 1.2, "mean_absolute_difference_in_changes_between_members_as_percent_of_their_mean_size": 10.5}, "r²SCAN-D4 against ωB97M-V": {"on_each_member's_sign": {"agree": 9, "disagree": 0}, "on_each_pair's_order": {"agree": 36, "disagree": 0}, "mean_difference": -0.0867, "mean_absolute_difference_as_percent_of_the_mean_size": 1.2, "mean_absolute_difference_in_changes_between_members_as_percent_of_their_mean_size": 12.4}, "B2GP-PLYP-D3(BJ) against ωB97M-V": {"on_each_member's_sign": {"agree": 9, "disagree": 0}, "on_each_pair's_order": {"agree": 36, "disagree": 0}, "mean_difference": -0.101, "mean_absolute_difference_as_percent_of_the_mean_size": 1.1, "mean_absolute_difference_in_changes_between_members_as_percent_of_their_mean_size": 10.1}, "CCSD(T) against ωB97M-V": {"on_each_member's_sign": {"agree": 9, "disagree": 0}, "on_each_pair's_order": {"agree": 36, "disagree": 0}, "mean_difference": 0.0356, "mean_absolute_difference_as_percent_of_the_mean_size": 1.0, "mean_absolute_difference_in_changes_between_members_as_percent_of_their_mean_size": 12.3}}}, {"quantity": "the threshold at 0 K of dissociative attachment, with the electron on what remains, in eV", "methods_and_checks": ["A threshold is the least energy that an electron has to bring for the parts at rest, with no barrier or resonance calculated, and a negative one means that the step gives out energy. Single points in PySCF, in a triple-zeta basis with diffuse functions (quadruple zeta for CCSD(T)), on ωB97X-D3(BJ) structures, with a shared spin–orbit shift and, unless the value is vertical, zero-point energy. A member may never have been made. Each ion has the lowest form that any start reached. Other isomers weren't searched for, and may lie lower. Thresholds of attachment aren't checked against measurements."], "members": [{"member": "e⁻ + MgH(NEt2) → Mg(NEt2)⁻ + H", "ωB97M-V": 2.03, "PBE0-D3(BJ)": 1.83, "r²SCAN-D4": 1.95, "B2GP-PLYP-D3(BJ)": 1.95, "CCSD(T)": 1.92}, {"member": "e⁻ + ZnH(NEt2) → Zn(NEt2)⁻ + H", "ωB97M-V": 2.21, "PBE0-D3(BJ)": 2.12, "r²SCAN-D4": 2.18, "B2GP-PLYP-D3(BJ)": 2.15, "CCSD(T)": 2.19}, {"member": "e⁻ + InH(NEt2) → In(NEt2)⁻ + H", "ωB97M-V": 1.01, "PBE0-D3(BJ)": 0.85, "r²SCAN-D4": 0.91, "B2GP-PLYP-D3(BJ)": 0.84, "CCSD(T)": 0.89}, {"member": "e⁻ + SiH(NEt2) → Si(NEt2)⁻ + H", "note": "The singlet of Si(NEt2)⁻ lies too close to its triplet to be sure of its spin.", "ωB97M-V": 3.2, "PBE0-D3(BJ)": 2.81, "r²SCAN-D4": 2.77, "B2GP-PLYP-D3(BJ)": 3.06, "CCSD(T)": 3.08}, {"member": "e⁻ + SH(NEt2) → S(NEt2)⁻ + H", "ωB97M-V": 1.66, "PBE0-D3(BJ)": 1.65, "r²SCAN-D4": 1.61, "B2GP-PLYP-D3(BJ)": 1.6, "CCSD(T)": 1.6}, {"member": "e⁻ + SeH(NEt2) → Se(NEt2)⁻ + H", "ωB97M-V": 1.22, "PBE0-D3(BJ)": 1.21, "r²SCAN-D4": 1.2, "B2GP-PLYP-D3(BJ)": 1.17, "CCSD(T)": 1.17}, {"member": "e⁻ + TeH(NEt2) → Te(NEt2)⁻ + H", "ωB97M-V": 0.83, "PBE0-D3(BJ)": 0.82, "r²SCAN-D4": 0.81, "B2GP-PLYP-D3(BJ)": 0.79, "CCSD(T)": 0.8}], "agreement": {"margin": 0.05, "all methods": {"on_each_member's_sign": {"agree": 7, "disagree": 0}, "on_each_pair's_order": {"agree": 20, "disagree": 0, "too_close_to_tell": 1}}, "PBE0-D3(BJ) against ωB97M-V": {"on_each_member's_sign": {"agree": 7, "disagree": 0}, "on_each_pair's_order": {"agree": 20, "disagree": 0, "too_close_to_tell": 1}, "mean_difference": -0.124, "mean_absolute_difference_as_percent_of_the_mean_size": 7.2, "mean_absolute_difference_in_changes_between_members_as_percent_of_their_mean_size": 16.2}, "r²SCAN-D4 against ωB97M-V": {"on_each_member's_sign": {"agree": 7, "disagree": 0}, "on_each_pair's_order": {"agree": 21, "disagree": 0}, "mean_difference": -0.104, "mean_absolute_difference_as_percent_of_the_mean_size": 6.0, "mean_absolute_difference_in_changes_between_members_as_percent_of_their_mean_size": 14.0}, "B2GP-PLYP-D3(BJ) against ωB97M-V": {"on_each_member's_sign": {"agree": 7, "disagree": 0}, "on_each_pair's_order": {"agree": 20, "disagree": 0, "too_close_to_tell": 1}, "mean_difference": -0.0857, "mean_absolute_difference_as_percent_of_the_mean_size": 4.9, "mean_absolute_difference_in_changes_between_members_as_percent_of_their_mean_size": 5.7}, "CCSD(T) against ωB97M-V": {"on_each_member's_sign": {"agree": 7, "disagree": 0}, "on_each_pair's_order": {"agree": 21, "disagree": 0}, "mean_difference": -0.0729, "mean_absolute_difference_as_percent_of_the_mean_size": 4.2, "mean_absolute_difference_in_changes_between_members_as_percent_of_their_mean_size": 5.2}}}]}